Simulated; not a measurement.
{"formula": "Mg9In2Sn", "space_group": "P4/mmm", "property": "relaxed structure and formation energy", "method": {"name": "r²SCAN", "program": "dft", "known_error": "On alloys and other crystals with few anions or none in our tests, it missed measured formation enthalpies by 0.05 eV per atom and volumes by 1.5% on average. Its competing phases and elements may have used any of our builds. Put on one zero, their energies agreed within 0.13 meV per atom in nine of ten, but about one magnetic run in fifty ended in another state."}, "notes": ["A learned potential took the relaxation's first steps, and DFT finished it. No distortion of lower symmetry was looked for, except any that an order of spins or orbitals brings, so the crystal may be unstable against one.", "The values with spin–orbit coupling rest on a further run, with no atom moved. All the others leave it out.", "The hull is built from a list of measured and predicted phases of these elements, in the same method. Most of those were relaxed by a learned potential and then loosely by DFT, which in a few left the potential's cell as it was.", "The states at the Fermi level are averaged over about 0.1 eV.", "A label such as Mg1 counts that element's sites, in the structure's order.", "The formation energy is relative to hcp Mg, tetragonal In and grey Sn.", "Our list of phases has no other structure of this formula, so none was compared.", "r²SCAN puts grey tin, the reference for Sn, about 0.1 eV per atom too far below white tin, the metal (against the real difference in Mehl et al., arXiv:2010.07168). So a metal's formation energy can be about 0.1 eV too high for each Sn atom, as our fit to measured intermetallics also finds, with a wide scatter. That changes its energy above the hull only where elemental Sn is a competing phase."], "structure": {"cell": {"a": 4.464, "c": 13.385}, "sites": [["Mg", "1a", 0, 0, 0], ["Mg", "2e", 0, 0.5, 0.5], ["Mg", "2g", 0, 0, 0.334], ["Mg", "4i", 0, 0.5, 0.1687], ["In", "2h", 0.5, 0.5, 0.3346], ["Sn", "1c", 0.5, 0.5, 0]], "relaxed_in": "r²SCAN", "before_relaxation": {"source": "a calculated one from the Alexandria database", "space_group": "P4/mmm", "cell": {"a": 4.499, "c": 13.44}, "sites": [["Mg", "1a", 0, 0, 0], ["Mg", "2e", 0, 0.5, 0.5], ["Mg", "2g", 0, 0, 0.3335], ["Mg", "4i", 0, 0.5, 0.1676], ["In", "2h", 0.5, 0.5, 0.3335], ["Sn", "1c", 0.5, 0.5, 0]]}}, "values": {"formation_energy_eV_per_atom": -0.117, "energy_above_hull_meV_per_atom": 22, "cohesive_energy_eV_per_atom": 2.07, "band_gap_eV": 0.0, "states_at_fermi_level_per_eV_per_atom": 0.39, "unenhanced_sommerfeld_coefficient_mJ_per_K2_per_mol_of_atoms": 0.92, "density_g_per_cm3": 3.53, "volume_Å3_per_atom": 22.23, "magnetic_order": "none", "formation_energy_with_spin_orbit_eV_per_atom": -0.119, "band_gap_with_spin_orbit_eV": 0.0, "states_at_fermi_level_with_spin_orbit_per_eV_per_atom": 0.39, "dimensions_of_bonding": 3, "is_polar": false, "nearest_neighbours_Å": {"Mg–In": 3.14, "Mg–Mg": 3.14, "Mg–Sn": 3.16}, "neighbours": {"Mg1": "4 Sn at 3.16 Å and 8 Mg at 3.17 Å", "Mg2": "4 In at 3.14 Å and 8 Mg (4 at 3.15 and 4 at 3.16 Å) [cuboctahedron]", "Mg3": "8 Mg (4 at 3.14 and 4 at 3.15 Å) and 4 In at 3.16 Å [cuboctahedron]", "Mg4": "8 Mg (2 at 3.14, 4 at 3.16 and 2 at 3.17 Å), 2 In at 3.15 Å and 2 Sn at 3.17 Å [cuboctahedron]", "In": "12 Mg (4 at 3.14, 4 at 3.15 and 4 at 3.16 Å) [cuboctahedron]", "Sn": "12 Mg (4 at 3.16 and 8 at 3.17 Å) [cuboctahedron]"}, "lowest_mixture_of_other_formulas": [{"formula": "Mg3In", "space_group": "Pm-3m", "share_of_atoms": 0.667, "formation_energy_eV_per_atom": -0.111, "structure_is_from": "the Materials Project"}, {"formula": "Mg2Sn", "space_group": "Fm-3m", "share_of_atoms": 0.25, "formation_energy_eV_per_atom": -0.26, "structure_is_from": "the Materials Project"}, {"formula": "Mg", "share_of_atoms": 0.083}], "energy_above_that_mixture_meV_per_atom": 22}, "notes_on_the_results": {"notes": ["The relaxed crystal is itself among the listed phases, one from Alexandria.", "No moments survive from a start with parallel spins."]}, "run_times": {"relaxation_and_ground_state": ["The learned potential PET-MAD, first guess at the structure, which DFT may not use (12 atoms): 12 s on 4 vCPUs (AMD EPYC).", "r²SCAN single point, 4 runs (12 atoms): from 11 s (128 k-points, light settings) to 19 s (324 k-points) on 4 vCPUs (AMD EPYC), summing to 61 s.", "r²SCAN relaxation (12 atoms, 144 k-points, 4 steps): 8 s on 16 vCPUs (AMD EPYC).", "r²SCAN single point with band energies (12 atoms, 243 k-points, bands at 103 k-points): 10 s on 16 vCPUs (AMD EPYC).", "r²SCAN single point with density of states (12 atoms, 147 k-points, 1,176-point k-mesh for the density of states): 9 s on 16 vCPUs (AMD EPYC).", "r²SCAN+SOC single point with density of states (12 atoms, 147 k-points, 1,176-point k-mesh for the density of states): 26 s on 16 vCPUs (AMD EPYC).", "Together these used 19 vCPU-minutes."]}}